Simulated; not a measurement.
{"formula": "Ca3Ce2TiAs6", "space_group": "C2/m", "property": "electric field gradients and quadrupole couplings", "method": {"name": "r²SCAN", "program": "dft", "known_error": "In our tests on 74 crystals, 83 quadrupole couplings of various elements lay typically 10% from the measured ones, and within 25% four times in five, though small ones can be far off."}, "notes": ["The gradients are for atoms at rest. Vzz is the tensor's principal value of largest size. A coupling is the size of eQVzz/h, for the isotope's tabulated quadrupole moment Q (Stone, IAEA, INDC(NDS)-0833, 2021). A site's number counts its element's sites in the structure's order.", "Spin–orbit coupling is left out, which can move the gradients at and beside Ce. In our tests it moved some heavy elements' by next to nothing, and Bi's in Bi₂Se₃ by over half.", "The remaining notes are on the crystal's structure and ground state.", "r²SCAN leaves the 4f electron of trivalent Ce at the Fermi level, which can make an insulator a metal. A partly filled 4f shell has several states in r²SCAN, and a calculation can end in one that is up to 0.1 eV per atom above the lowest."], "caution": "The crystal's structure or ground state is in some doubt; see the notes after the results.", "values": {"sites": {"Ca1": {"Vzz_1e21_V_per_m2": 1.91, "asymmetry": 0.05, "isotope": "43Ca", "quadrupole_coupling_size_MHz": 1.89, "highest_NQR_line_MHz": 0.405}, "Ca2": {"Vzz_1e21_V_per_m2": -0.91, "asymmetry": 0.52, "isotope": "43Ca", "quadrupole_coupling_size_MHz": 0.896, "highest_NQR_line_MHz": 0.187}, "Ce": {"Vzz_1e21_V_per_m2": null}, "Ti": {"Vzz_1e21_V_per_m2": -0.176, "asymmetry": 0.61, "isotope": "49Ti", "quadrupole_coupling_size_MHz": 1.05, "highest_NQR_line_MHz": 0.216}, "As1": {"Vzz_1e21_V_per_m2": 5.93, "asymmetry": 0.25, "Vzz_axis": "towards a neighbouring Ti", "isotope": "75As", "quadrupole_coupling_size_MHz": 44.6, "highest_NQR_line_MHz": 22.5}, "As2": {"Vzz_1e21_V_per_m2": 5.81, "asymmetry": 0.24, "Vzz_axis": "towards a neighbouring Ti", "isotope": "75As", "quadrupole_coupling_size_MHz": 43.7, "highest_NQR_line_MHz": 22.1}}}, "structure": {"cell": {"a": 7.117, "b": 12.336, "c": 7.197, "beta": 109.41}, "sites": [["Ca", "2a", 0, 0, 0], ["Ca", "4g", 0, 0.3297, 0], ["Ce", "4h", 0, 0.1661, 0.5], ["Ti", "2d", 0, 0.5, 0.5], ["As", "4i", 0.2642, 0, 0.727], ["As", "8j", 0.2319, 0.3434, 0.7267]], "relaxed_in": "r²SCAN", "starting_structure": "a calculated one from the Alexandria database"}, "ground_state": {"method": "r²SCAN", "program": "dft", "energy_above_hull_meV_per_atom": 39, "magnetic_order": "none"}, "notes_on_the_results": {"notes": ["In 10²¹ V/m², Vzz comes out as +3.13 (asymmetry 0.08) at Ce. That isn't given as a value, since the f shell may be partly filled, and this calculation can't be relied on for which of its orbitals are filled.", "By Löwdin's projections, As1's p orbital along the axis of Vzz holds 1.31 electrons, and the two across it 1.33 each on average; As2's p orbital along the axis of Vzz holds 1.32 electrons, and the two across it 1.33 each on average. These counts move charge from anions to cations, so they compare only between sites with like neighbours, and to about 0.03 electron. In our tests an imbalance of under 0.2 electron followed the gradient poorly.", "The remaining notes are on the crystal's structure and ground state.", "In r²SCAN, a gap as narrow as this crystal's is often half the real one, or less.", "Its Ce comes out tetravalent, with no moment, which is doubtful in a compound without N, O, F or Cl: in our tests Ce was trivalent in all 30 such compounds that had a gap and a measured structure, though most of their formulas ask for that. So the real crystal, if it exists, may have moments on Ce, and then a narrower gap or none, whatever the method's usual error."]}, "run_times": {"this_property": ["r²SCAN single point with electric field gradients (12 atoms, 135 k-points): 89 s on 4 vCPUs (Intel Xeon).", "r²SCAN single point (12 atoms, 135 k-points): 3.0 min on 4 vCPUs (Intel Xeon).", "Together these used 18 vCPU-minutes."]}}